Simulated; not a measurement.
{"formula": "La5Ge2Si", "space_group": "I4/mcm", "property": "relaxed structure and formation energy", "method": {"name": "r²SCAN", "program": "dft", "known_error": "On alloys and other crystals with few anions or none in our tests, it missed measured formation enthalpies by 0.05 eV per atom and volumes by 1.5% on average. Its competing phases and elements may have used any of our builds. Put on one zero, their energies agreed within 0.13 meV per atom in nine of ten, but about one magnetic run in fifty ended in another state."}, "notes": ["A learned potential took the relaxation's first steps, and DFT finished it. No distortion of lower symmetry was looked for, except any that an order of spins or orbitals brings, so the crystal may be unstable against one.", "The hull is built from a list of measured and predicted phases of these elements, in the same method. Most of those were relaxed by a learned potential and then loosely by DFT, which in a few left the potential's cell as it was.", "The states at the Fermi level are averaged over about 0.1 eV.", "A label such as La1 counts that element's sites, in the structure's order.", "The formation energy is relative to double hcp La, diamond Ge and diamond Si.", "Our list of phases has no other structure of this formula, so none was compared.", "r²SCAN can give a metal moments that are too large, or that the real one lacks, and can choose the wrong order."], "values": {"formation_energy_eV_per_atom": -0.754, "energy_above_hull_meV_per_atom": 43, "cohesive_energy_eV_per_atom": 4.76, "band_gap_eV": 0.0, "states_at_fermi_level_per_eV_per_atom": 0.7, "unenhanced_sommerfeld_coefficient_mJ_per_K2_per_mol_of_atoms": 1.66, "density_g_per_cm3": 6.26, "volume_Å3_per_atom": 28.8, "magnetic_order": "ferromagnetic", "kind_of_order_is_decided_in_this_method": true, "net_moment_μB_per_formula_unit": 0.74, "dimensions_of_bonding": 3, "is_polar": false, "nearest_neighbours_Å": {"Ge–Ge": 2.77, "La–Ge": 3.13, "La–Si": 3.31}, "neighbours": {"La1": "4 Ge at 3.23 Å, 2 Si at 3.50 Å and 8 La at 3.64 Å", "La2": "3 Ge (1 at 3.13 and 2 at 3.21 Å), 6 La at 3.31 to 4.03 Å and 2 Si at 3.31 Å", "Ge": "1 Ge at 2.77 Å and 8 La (2 at 3.13, 4 at 3.21 and 2 at 3.23 Å)", "Si": "10 La (8 at 3.31 and 2 at 3.50 Å)"}, "lowest_mixture_of_other_formulas": [{"formula": "La4Ge3", "space_group": "I-43d", "share_of_atoms": 0.389, "formation_energy_eV_per_atom": -0.974, "structure_is_by_analogy": true}, {"formula": "La5Si3", "space_group": "I4/mcm", "share_of_atoms": 0.333, "formation_energy_eV_per_atom": -0.676, "structure_is_from": "the Materials Project"}, {"formula": "La7Ge3", "space_group": "P6_3mc", "share_of_atoms": 0.278, "formation_energy_eV_per_atom": -0.696, "structure_is_from": "Alexandria"}], "energy_above_that_mixture_meV_per_atom": 43}, "structure": {"cell": {"a": 8.117, "c": 13.987}, "sites": [["La", "4c", 0, 0, 0], ["La", "16l", 0.1756, 0.6756, 0.1486], ["Ge", "8h", 0.3795, 0.8795, 0], ["Si", "4a", 0, 0, 0.25]], "relaxed_in": "r²SCAN", "before_relaxation": {"source": "a calculated one from the Alexandria database", "space_group": "I4/mcm", "cell": {"a": 8.103, "c": 13.87}, "sites": [["La", "4c", 0, 0, 0], ["La", "16l", 0.1761, 0.6761, 0.1493], ["Ge", "8h", 0.3788, 0.8788, 0], ["Si", "4a", 0, 0, 0.25]]}}, "notes_on_the_results": {"notes": ["The relaxed crystal is itself among the listed phases, one from Alexandria."]}, "run_times": {"relaxation_and_ground_state": ["The learned potential PET-MAD, first guess at the structure, which DFT may not use (16 atoms): 14 s on 4 vCPUs (AMD EPYC).", "r²SCAN single point, 2 runs (16 atoms): 18 s (5×5×5 k-mesh, light settings) and 32 s (3×3×3 k-mesh, spin-polarised) on 4 vCPUs (AMD EPYC).", "r²SCAN single point, 10 runs (spin-polarised): from 23 s (16 atoms, 5×5×5 k-mesh, light settings) to 2.9 min (32 atoms, 64 k-points, light settings) on 16 vCPUs (AMD EPYC), summing to 8.5 min.", "r²SCAN relaxation, 3 runs (spin-polarised): from 51 s (32 atoms, 75 k-points, 5 steps) to 77 s (16 atoms, 200 k-points, 4 steps) on 16 vCPUs (AMD EPYC), summing to 3.1 min.", "r²SCAN single point with band energies (16 atoms, 200 k-points, bands at 61 k-points, spin-polarised): 54 s on 16 vCPUs (AMD EPYC).", "Together these used 3.4 vCPU-hours."]}}